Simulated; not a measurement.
{"formula": "BaSc2P2", "space_group": "P-3m1", "property": "a calculation that gave no result", "of": {"calculation": "magnetocrystalline anisotropy", "settings": {"functional": "r2SCAN", "self-consistent": false}}, "method": {"name": "magnetocrystalline anisotropy, for the crystal as relaxed in r²SCAN+rVV10", "program": "dft"}, "caution": "The crystal's structure or ground state is in some doubt; see the notes after the results.", "structure": {"cell": {"a": 4.348, "c": 7.862}, "sites": [["Ba", "1a", 0, 0, 0], ["Sc", "2d", "1/3", "2/3", 0.3752], ["P", "2d", "1/3", "2/3", 0.721]], "relaxed_in": "r²SCAN+rVV10", "starting_structure": "a calculated one from the Open Quantum Materials Database"}, "ground_state": {"method": "r²SCAN+rVV10", "program": "dft", "energy_above_hull_meV_per_atom": 97, "magnetic_order": "antiferromagnetic"}, "notes_on_the_results": {"notes": ["The anisotropy is not settled, since the spins' response to spin–orbit coupling could not be solved.", "The remaining notes are on the crystal's structure and ground state.", "DFT often gives a metal weak moments that the real one lacks, so this one's may not be real.", "In its magnetic order, a distortion strains the crystal by up to 1.5% and shifts atoms by up to 0.06 Å, which is averaged out in the structure that is given."]}, "run_times": {"this_calculation": ["r²SCAN single point with force-theorem magnetic anisotropy, stopped by an error (10 atoms, 180 k-points, spin-polarised): 22 s on 16 vCPUs (AMD EPYC)."]}}